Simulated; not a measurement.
{"formula": "CoSb", "space_group": "P6_3/mmc", "property": "phonon-limited electrical resistivity", "method": {"name": "An attempt at harmonic phonons and their coupling to the electrons by linear response in r²SCAN, without spin–orbit coupling, and then at the Boltzmann equation, whose result our own script scales to the converged plasma energy", "program": "dft", "known_error": "In our tests it gave 0.35 to 1.6 times the measured resistivities of 37 compounds, and typically 0.85 times."}, "notes": ["Spin fluctuations are left out, and if they are strong here they would add to the resistivity.", "The remaining notes are on the crystal's structure and ground state.", "r²SCAN puts the magnetic metals Cr, Fe and Co too low in energy beside many of their compounds, so one that has been made can seem unstable, most of all where that element is among its competing phases.", "r²SCAN can give a metal moments that are too large, or that the real one lacks, and can choose the wrong order."], "caution": "Some of these results are doubtful; see the notes after them.", "values": {"resistivity_300K_microohm_cm": null}, "structure": {"cell": {"a": 3.871, "c": 5.158}, "sites": [["Co", "2a", 0, 0, 0], ["Sb", "2c", "1/3", "2/3", 0.25]], "relaxed_in": "r²SCAN", "starting_structure": "a measured one from the Crystallography Open Database"}, "ground_state": {"method": "r²SCAN", "program": "dft", "energy_above_hull_meV_per_atom": 68, "magnetic_order": "antiferromagnetic"}, "notes_on_the_results": {"notes": ["No value is given. The ground state has moments, which a run in PBEsol didn't keep, and this calculation is of the crystal without them.", "The run's numbers follow all the same. They may be far off.", "The DFT code relaxed the crystal again in r²SCAN, where its volume is 1.2% smaller. Linear response gave its harmonic phonons and their coupling to the electrons, on a mesh that stands for a supercell 12 Å wide. The electrons' smearing of 0.4 eV, with which the phonons were calculated, can hide a weak charge-density wave. For the sums over the Fermi surface, the phonons and their coupling were interpolated onto a much denser mesh.", "By the Boltzmann equation, phonons give a perfect crystal 9.99 μΩ cm at 300 K, as the inverse of its mean conductivity. It is 8.41 in the plane of a and b, and 16.0 along c.", "Carriers, in r²SCAN: a plasma energy of 5.56 eV, 0.60 states per eV per atom at the Fermi level, and a root mean square speed of 0.57 × 10⁶ m/s. The plasma energy is a root mean square over directions. It is 5.96 in the plane of a and b, and 4.68 along c.", "Scattering: λ = 0.26, and λ_tr = 0.30 with each collision counted by how much it turns the current. Half of λ_tr comes from phonons under 15.2 meV. The lifetime, by Drude's formula, is 15.8 fs.", "In μΩ cm, the resistivity is 1207 λ_tr over the square of the plasma energy in eV, times 0.96 for how fully 300 K excites the phonons, and times 0.91 for the rest: the current favours the states that scatter least, and the bands change within kT of the Fermi level. With only the temperature and the phonons' excitation changed, as in Ziman's formula, it rises by 0.361% per K at 300 K, and falls to 1.59 μΩ cm at 77 K, where that formula errs high. Half of the resistivity at 77 K comes from phonons under 12.8 meV.", "The mean free path, weighted by the current, is 9.66 nm. A square wire 8 nm wide along the best of three directions at right angles would have 17.7 μΩ cm, if its walls scatter every electron diffusely. Wires in other directions may differ: in our two tests on cubic metals, they gave up to 7% more in NiAl, and about twice as much in ReO₃.", "By Drude's formula, the resistivity is scaled from the plasma energy on the Fermi surface's mesh to the converged one. The mean free path isn't scaled, and its change with the mesh isn't given. With an eighth of the points on the mesh for the Fermi surface, the resistivity comes out 2% lower, and the wire's differs by 1%. The full mesh's density of states is within 3% of the converged one. The phonons' own mesh wasn't refined. The phonons were calculated directly at none of the wavevectors that would double the primitive cell, so an instability there could be missed.", "The remaining notes are on the crystal's structure and ground state.", "In its magnetic order, a distortion strains the crystal by up to 0.3%, which is averaged out in the structure that is given."]}, "run_times": {"this_property": ["r²SCAN single point (4 atoms, 180 k-points): 4 s on 4 vCPUs (AMD EPYC).", "r²SCAN relaxation (4 atoms, 700 k-points, 5 steps): 12 s on 4 vCPUs (AMD EPYC).", "r²SCAN relaxation (4 atoms, 3,757 k-points, 3 steps): 8 s on 16 vCPUs (AMD EPYC).", "r²SCAN DFPT electron–phonon coupling with its ground state, Boltzmann resistivity and Eliashberg equations (4 atoms, 9×9×9 k-mesh, 3×3×3 q-mesh, 22×22×22 fine k- and q-mesh): 7.5 min on 16 vCPUs (AMD EPYC).", "Together these used 2.1 vCPU-hours."]}}